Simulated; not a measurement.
{"material": "amorphous HfO₂", "defect": "Se in place of O", "method": "These results are calculated by density functional theory, in the hybrid HSE06 unless a key names another functional. The film is modelled by 6 periodic cells, with no surface, which were chosen from 12 for a low energy and a wide gap. First the learned potential PET-MAD-S 1.6 quenched them from the melt at about 70 K/ps, with springs to keep hot anions from pairing. r²SCAN then aged each by keeping whichever of over 100 local disturbances lowered it, and r²SCAN+rVV10 relaxed it to zero stress. Plain r²SCAN then relaxed its atoms once more. Each site is a random O atom of a cell. The film only relaxes about the defect, and isn't melted or annealed with it, so an impurity that was there during growth may be bonded otherwise. Our plane-wave PAW DFT code relaxed each charge at fixed volume and spin, first in r²SCAN (500 eV) from distorted starts and from the neighbouring charges' structures, and then in HSE06 (450 eV) from the best of those, at Γ. Spin–orbit coupling and zero-point motion are left out. Charged cells have Kumagai and Oba's correction, and vertical levels that of Gake et al., both in our own code, with the film's dielectric constants from perturbation theory in r²SCAN, at Γ in one to three of its cells.", "known_error": "In our tests, mostly on vacancies, H and main-group guests in oxides and nitrides, a site's thermodynamic level in HSE06 moved by 0.05 eV in VASP at the same structures (root mean square), by 0.2 in a cell four times as large, and by 0.2 with 60% more starts, which moved a mean of six sites by 0.1. Most hardly moved, and a few by 1 eV or more. Those starts moved HSE06's vertical levels by 0.4 eV, and formation energies in both HSE06 and r²SCAN by 0.2, apart from two sites in Si₃N₄. Where we compared them, HSE06's gaps of such cells lay from about 1.5 eV under measured ones (SiO₂ and AlN) to about 1 over (Nb₂O₅), so whether a level near an edge is in a real film's gap isn't settled.", "check_against_measurements": "In HSE06, eleven vertical levels in amorphous oxides were 0.9 eV from measured absorption, photoemission and detrapping energies (root mean square), which misses our bar of 0.6, though an absorption also has the attraction that these leave out. The error in a change was 1.2 eV, against 2.1 for predicting none. HSE06's thermodynamic levels in two silicate glasses failed against redox potentials in melts: under 80% of pairs were in order, and changes were worse than predicting none. A melt compensates each charge and these cells don't, and the errors follow the defect's charge, by about 1 eV for each unit.", "definitions": "A level is the Fermi level at which two relaxed charges are equal in energy, whatever barrier lies between them. A vertical level keeps the atoms of its first charge, and has no attraction between electron and hole. Each method's edges are its own highest filled and lowest empty levels of the same cell with nothing added. They can be tail states, and they and the film's own traps can lie on the miscoordinated atoms that a fast quench leaves. U is the level at which a charge gains an electron less that at which it loses one. It is given only at sites where every carrier is on or beside the defect, so its mean needn't be the difference of the mean levels. A carrier counts as spread if under about half of it lies in a sphere of 15 atoms' volume. So small a cell can't hold a shallow, hydrogen-like state. A state with no unpaired electron is spin-restricted. Each method has its own state of each charge, which is the lowest that it found, except that one with a spread carrier has to be 0.7 eV lower to count, and one with a carrier trapped elsewhere 0.5 eV. Charges that weren't tried can be lower, as the film itself can trap further carriers. A bond is any contact within 0.45 Å of the covalent radii's sum that no third atom bridges at over 80°. Formation energies have the Fermi level at the method's own valence edge, and exchange atoms with trigonal Se and O₂ molecules. They leave out what the glass itself gained, where undoing the defect shows a gain. An atom's spin or share is that in its Voronoi cell.", "charges_tried": ["+2", "+1", "0", "−1"], "site": "5 of 6", "place_angstrom": [1.7, 5.43, 9.55], "bonds_of_the_O_that_was_there_in_r2scan": "Hf at 2.10, Hf at 2.14, Hf at 2.19, Hf at 2.27 Å", "the_host_cells_atoms_by_number_of_bonds_in_r2scan": {"Hf": {"5": 1, "6": 17, "7": 16, "8": 1, "9": 1}, "O": {"2": 2, "3": 48, "4": 22}}, "structure_before_relaxing_made_from_the_r2scan_host": {"lattice_angstrom": [[11.121, 0.202, -0.323], [0.203, 11.042, -0.149], [-0.323, -0.149, 10.817]], "positions_angstrom": {"Hf1": [4.98, 5.27, 3.17], "Hf2": [10.66, 5.91, 9.07], "Hf3": [10.78, 9.32, 4.62], "Hf4": [8.72, 0.39, 9.89], "Hf5": [2.32, 7.56, 9.04], "Hf6": [1.1, 0.61, 3.82], "Hf7": [5.89, 2.84, 9.09], "Hf8": [9.4, 3.11, 7.99], "Hf9": [2.0, 3.44, 8.98], "Hf10": [10.93, 4.09, 4.29], "Hf11": [3.6, 10.79, 1.56], "Hf12": [7.27, 9.58, 3.83], "Hf13": [7.41, 6.51, 8.43], "Hf14": [3.95, 2.83, 0.96], "Hf15": [3.06, 3.45, 5.33], "Hf16": [5.07, 8.08, 0.46], "Hf17": [4.77, 7.04, 6.09], "Hf18": [9.9, 5.91, 1.85], "Hf19": [1.32, 6.04, 6.31], "Hf20": [1.15, 1.34, 0.29], "Hf21": [9.69, 2.65, 1.61], "Hf22": [2.74, 8.35, 3.7], "Hf23": [10.43, 8.99, 8.41], "Hf24": [6.66, 0.23, 1.15], "Hf25": [2.11, 5.66, 0.87], "Hf26": [8.87, 1.4, 5.24], "Hf27": [3.83, 10.67, 5.91], "Hf28": [0.79, 0.04, 7.75], "Hf29": [7.2, 9.42, 6.94], "Hf30": [5.41, 1.33, 4.02], "Hf31": [8.52, 8.48, 0.38], "Hf32": [6.93, 5.32, 0.62], "Hf33": [4.43, 10.72, 9.2], "Hf34": [6.43, 3.91, 5.71], "Hf35": [0.59, 8.79, 1.26], "Hf36": [8.18, 6.65, 5.09], "O37": [8.67, 4.35, 1.07], "O38": [10.14, 7.97, 1.64], "O39": [5.57, 1.1, 10.1], "O40": [9.6, 5.77, 3.84], "O41": [1.12, 7.64, 5.08], "O42": [0.56, 7.69, 10.29], "O43": [5.56, 6.47, 1.66], "O44": [5.19, 10.17, 0.38], "O45": [9.01, 8.42, 4.2], "O46": [1.25, 2.38, 4.8], "O47": [3.94, 3.25, 9.78], "O48": [5.96, 7.8, 7.59], "O49": [0.91, 9.47, 3.23], "O50": [6.46, 4.76, 9.46], "O51": [2.92, 0.15, 7.9], "O52": [0.31, 6.98, 7.92], "O53": [10.58, -0.02, 9.11], "O54": [3.12, 10.57, 3.61], "O55": [3.07, 6.75, 7.3], "O56": [9.07, 7.45, 9.44], "O57": [3.5, 6.95, 0.02], "O58": [9.49, 2.67, 3.74], "O59": [3.82, 1.52, 5.39], "O60": [0.0, 3.83, 8.78], "O61": [4.81, 3.33, 3.99], "O62": [5.56, 10.47, 4.6], "O63": [1.73, 7.18, 2.15], "O64": [0.06, 5.55, 0.54], "O65": [4.97, 1.23, 2.02], "O66": [7.13, 9.21, 1.81], "O67": [4.55, 5.03, 5.66], "O68": [10.21, 1.58, 6.78], "O69": [8.44, 3.38, 6.28], "O70": [6.57, 8.01, 5.03], "O71": [6.51, 7.24, 10.26], "O72": [10.36, 2.31, -0.39], "O73": [5.53, 10.49, 7.42], "O74": [10.8, 5.14, 6.0], "O75": [7.87, 2.03, 8.84], "O76": [2.0, 3.34, 0.27], "O77": [7.16, 0.42, 3.14], "O78": [8.53, 7.67, 6.91], "O79": [7.39, 10.06, 10.35], "O80": [1.75, 4.89, 4.66], "O81": [3.7, 8.69, 5.56], "O82": [8.36, -1.0, 8.35], "O83": [6.99, 5.67, 6.59], "O84": [2.42, 1.56, 2.18], "O85": [3.38, 4.58, 2.01], "O86": [4.05, 6.82, 4.01], "O87": [1.18, 1.61, 9.02], "O88": [6.84, 5.29, 4.09], "O89": [5.77, 3.83, 1.31], "O90": [3.92, 8.78, 2.04], "O91": [2.39, 3.99, 7.09], "O92": [8.87, 5.04, 8.53], "O93": [8.27, 1.39, 0.86], "O94": [10.12, 9.84, -0.04], "O95": [8.08, 10.58, 5.48], "O96": [11.11, 1.24, 1.8], "O97": [1.44, 9.28, 8.47], "O98": [1.82, 10.35, 0.72], "O99": [5.49, 3.0, 7.24], "O100": [10.67, 9.74, 6.53], "O101": [1.69, 10.79, 5.66], "O102": [6.91, 2.06, 5.01], "O103": [10.45, 11.26, 4.11], "O104": [3.31, 0.96, -0.1], "O105": [8.13, 6.72, 1.45], "O106": [3.96, 8.71, 9.39], "O107": [11.02, 4.19, 2.27], "Se108": [1.7, 5.43, 9.55]}}, "gap_in_hse06_ev": 5.72, "gap_in_r2scan_ev": 4.56, "levels": [{"charges": "+2/+1", "above_valence_edge_in_hse06_ev": 3.72, "below_conduction_edge_in_hse06_ev": 2.0, "above_valence_edge_in_r2scan_ev": 2.72}, {"charges": "+1/0", "above_valence_edge_in_hse06_ev": 1.8, "below_conduction_edge_in_hse06_ev": 3.92, "above_valence_edge_in_r2scan_ev": 1.09}, {"charges": "0/−1", "above_valence_edge_in_hse06_ev": 5.23, "below_conduction_edge_in_hse06_ev": 0.49, "above_valence_edge_in_r2scan_ev": 4.35, "notes_on_hse06": ["Here the spin changes on the atoms beside the Se, and hardly on the Se itself."]}, {"charges": "+2/0", "above_valence_edge_in_hse06_ev": 2.76, "below_conduction_edge_in_hse06_ev": 2.96, "above_valence_edge_in_r2scan_ev": 1.9}], "vertical_levels": [{"from_charge": "+2", "to_charge": "+1", "above_valence_edge_in_hse06_ev": 5.53, "below_conduction_edge_in_hse06_ev": 0.18}, {"from_charge": "+1", "to_charge": "+2", "above_valence_edge_in_hse06_ev": 0.76, "below_conduction_edge_in_hse06_ev": 4.96}, {"from_charge": "+1", "to_charge": "0", "above_valence_edge_in_hse06_ev": 3.46, "below_conduction_edge_in_hse06_ev": 2.25}, {"from_charge": "0", "to_charge": "+1", "above_valence_edge_in_hse06_ev": 0.36, "below_conduction_edge_in_hse06_ev": 5.36}, {"from_charge": "−1", "to_charge": "0", "above_valence_edge_in_hse06_ev": 4.38, "below_conduction_edge_in_hse06_ev": 1.34}], "u_by_charge_in_hse06_ev": {"+1": -1.92, "0": 3.43}, "states_in_hse06": [{"charge": "+2", "unpaired_electrons": 0, "carriers": "on or beside the defect", "lowest_of_the_charges_tried_at_fermi_levels": "below 2.76 eV", "formation_energy_in_r2scan_ev": 0.94, "correction_included_in_hse06_ev": 0.71, "bonds_of_the_added_Se": "O at 1.80, Hf at 2.73, Hf at 2.74 Å", "new_bonds_between_anions": ["O57–Se108 at 1.80 Å"], "unpaired_electrons_tried_in_either_method": [0, 2], "starts": {"HSE06": 1, "r²SCAN": 16}, "largest_force_ev_per_angstrom": 0.035, "relaxed_positions_of_atoms_that_moved_over_0.15_angstrom": {"Hf2": [10.73, 6.02, 9.38], "Hf3": [10.76, 9.13, 4.48], "Hf4": [8.51, 0.78, 9.64], "Hf5": [2.27, 7.79, 8.84], "Hf8": [9.62, 3.61, 7.55], "Hf9": [2.12, 3.22, 8.87], "Hf10": [10.75, 3.86, 4.46], "Hf12": [7.27, 9.41, 3.82], "Hf15": [3.07, 3.41, 5.07], "Hf18": [9.75, 6.05, 2.08], "Hf20": [1.13, 1.32, 0.44], "Hf23": [10.1, 9.1, 8.27], "Hf25": [1.58, 4.98, 2.16], "Hf26": [8.87, 1.11, 5.01], "Hf29": [6.96, 9.43, 6.87], "Hf30": [5.65, 1.31, 4.13], "Hf31": [8.7, 8.56, 0.38], "Hf33": [4.41, 10.91, 9.16], "Hf35": [0.81, 8.62, 1.17], "Hf36": [8.18, 6.5, 5.26], "O37": [8.61, 4.48, 1.28], "O39": [5.96, 0.95, 9.79], "O40": [9.73, 5.72, 4.07], "O42": [0.98, 7.38, 10.36], "O44": [5.33, 10.24, 0.34], "O45": [8.97, 8.2, 4.17], "O47": [4.01, 2.81, 9.68], "O48": [5.86, 7.9, 7.68], "O49": [1.0, 9.35, 3.19], "O52": [0.39, 6.85, 8.0], "O53": [10.14, 0.15, 8.63], "O54": [3.19, 10.43, 3.59], "O57": [3.87, 6.83, -0.65], "O58": [9.33, 2.59, 3.65], "O59": [3.86, 1.53, 5.22], "O60": [0.23, 4.05, 8.99], "O61": [5.29, 3.3, 4.07], "O63": [1.71, 6.92, 2.44], "O64": [-0.04, 5.59, 0.85], "O67": [4.41, 5.0, 5.44], "O68": [10.17, 1.95, 6.32], "O69": [8.48, 4.29, 5.99], "O71": [6.58, 7.38, 10.27], "O72": [10.32, 2.17, -0.31], "O73": [5.38, 10.59, 7.31], "O74": [10.94, 4.74, 6.25], "O75": [8.03, 2.41, 8.5], "O76": [1.99, 3.29, 0.49], "O77": [7.35, 0.42, 3.23], "O79": [7.94, 10.29, 10.7], "O80": [1.54, 4.88, 4.55], "O82": [8.01, -1.03, 8.4], "O83": [6.6, 5.79, 6.68], "O85": [3.31, 4.06, 2.78], "O86": [4.21, 6.91, 3.97], "O88": [6.83, 5.44, 4.1], "O89": [5.65, 3.98, 1.38], "O90": [3.67, 8.68, 1.76], "O91": [2.41, 3.82, 6.98], "O92": [8.97, 5.21, 8.56], "O93": [8.01, 1.81, 0.76], "O94": [10.52, 9.54, -0.38], "O95": [8.13, 10.39, 5.42], "O97": [1.17, 9.41, 8.55], "O100": [10.63, 9.72, 6.36], "O102": [7.07, 1.99, 5.38], "O103": [10.47, 11.06, 3.92], "O105": [8.08, 6.86, 1.49], "O106": [3.82, 8.98, 9.41], "Se108": [2.72, 5.17, 10.69]}}, {"charge": "+1", "unpaired_electrons": 1, "carriers": "on or beside the defect", "formation_energy_in_r2scan_ev": 3.66, "correction_included_in_hse06_ev": 0.27, "bonds_of_the_added_Se": "Hf at 2.76, Hf at 2.81, Hf at 2.83 Å", "atoms_with_most_spin": [{"atom": "Se108", "spin": 0.48}, {"atom": "O57", "spin": 0.31, "from_the_added_atom_angstrom": 2.4, "bonds": "Hf at 2.08, Hf at 2.11, Hf at 2.25 Å"}], "unpaired_electrons_tried_in_either_method": [1], "starts": {"HSE06": 1, "r²SCAN": 15}, "largest_force_ev_per_angstrom": 0.009, "relaxed_positions_of_atoms_that_moved_over_0.15_angstrom": {"Hf2": [10.53, 6.12, 9.24], "Hf3": [10.73, 9.04, 4.23], "Hf4": [8.71, 0.52, 9.7], "Hf5": [2.17, 7.84, 8.86], "Hf7": [6.07, 2.83, 9.07], "Hf8": [9.62, 3.58, 7.51], "Hf10": [10.86, 3.92, 4.33], "Hf12": [7.21, 9.44, 3.81], "Hf13": [7.23, 6.59, 8.51], "Hf16": [4.83, 8.07, 0.37], "Hf18": [9.78, 6.05, 2.02], "Hf23": [10.19, 8.98, 7.94], "Hf25": [1.66, 5.03, 1.81], "Hf26": [8.89, 1.1, 4.94], "Hf28": [0.7, 0.16, 7.62], "Hf29": [7.0, 9.45, 6.85], "Hf30": [5.65, 1.33, 4.12], "Hf31": [8.71, 8.68, 0.44], "Hf32": [6.87, 5.47, 0.63], "Hf35": [0.82, 8.63, 1.1], "Hf36": [8.15, 6.5, 5.24], "O37": [8.62, 4.47, 1.22], "O38": [10.29, 8.05, 1.82], "O40": [9.73, 5.73, 4.02], "O42": [0.24, 7.84, 9.93], "O43": [5.41, 6.52, 1.64], "O45": [8.87, 8.18, 4.12], "O48": [5.9, 7.94, 7.66], "O49": [1.08, 9.35, 3.12], "O52": [0.23, 6.81, 7.81], "O53": [10.4, -0.09, 8.77], "O56": [8.87, 7.53, 9.51], "O57": [2.77, 8.02, 0.13], "O58": [9.44, 2.61, 3.61], "O60": [0.16, 4.14, 8.99], "O61": [5.2, 3.3, 4.07], "O63": [1.81, 6.92, 2.36], "O64": [0.0, 5.74, 0.7], "O66": [7.27, 9.35, 1.8], "O67": [4.42, 4.97, 5.54], "O68": [10.12, 1.79, 6.42], "O69": [8.44, 4.26, 6.03], "O71": [6.25, 7.18, 10.26], "O73": [5.45, 10.64, 7.36], "O74": [10.95, 4.63, 6.19], "O75": [8.05, 2.22, 8.63], "O77": [7.31, 0.45, 3.2], "O79": [7.55, 10.14, 10.34], "O82": [8.2, -0.96, 8.21], "O83": [6.56, 5.81, 6.69], "O85": [3.33, 4.17, 2.53], "O89": [5.68, 3.97, 1.35], "O90": [4.07, 8.81, 2.16], "O91": [2.42, 3.81, 7.06], "O92": [8.89, 5.22, 8.48], "O93": [8.2, 1.54, 0.75], "O94": [10.28, 9.96, 0.18], "O95": [8.11, 10.41, 5.35], "O96": [11.18, 1.44, 1.86], "O97": [1.28, 9.34, 8.09], "O100": [10.57, 9.66, 6.12], "O101": [1.69, 10.95, 5.61], "O102": [7.1, 2.03, 5.3], "O103": [10.48, 11.03, 3.82], "O105": [8.13, 6.88, 1.4], "O106": [3.9, 8.81, 9.19], "Se108": [2.87, 5.63, 10.36]}}, {"charge": "0", "unpaired_electrons": 0, "lowest_of_the_charges_tried_at_fermi_levels": "above 2.76 eV and below 5.23 eV", "formation_energy_in_r2scan_ev": 4.75, "bonds_of_the_added_Se": "Hf at 2.66, Hf at 2.75, Hf at 2.75, Hf at 2.94 Å", "unpaired_electrons_tried_in_either_method": [0], "starts": {"HSE06": 1, "r²SCAN": 13}, "largest_force_ev_per_angstrom": 0.041, "relaxed_positions_of_atoms_that_moved_over_0.15_angstrom": {"Hf2": [10.56, 6.14, 9.25], "Hf3": [10.72, 9.05, 4.27], "Hf4": [8.71, 0.52, 9.69], "Hf5": [2.19, 7.92, 8.95], "Hf6": [1.16, 0.49, 3.67], "Hf7": [6.06, 2.8, 9.07], "Hf8": [9.65, 3.6, 7.5], "Hf10": [10.93, 3.92, 4.3], "Hf12": [7.21, 9.42, 3.78], "Hf13": [7.25, 6.6, 8.49], "Hf16": [4.8, 8.06, 0.38], "Hf18": [9.79, 6.09, 2.05], "Hf20": [1.17, 1.43, 0.43], "Hf21": [9.57, 2.73, 1.49], "Hf22": [2.9, 8.34, 3.72], "Hf23": [10.2, 9.0, 7.94], "Hf25": [1.69, 5.13, 1.7], "Hf26": [8.9, 1.11, 4.91], "Hf28": [0.71, 0.19, 7.6], "Hf29": [7.0, 9.47, 6.8], "Hf30": [5.62, 1.3, 4.08], "Hf31": [8.74, 8.69, 0.42], "Hf32": [6.87, 5.47, 0.61], "Hf35": [0.82, 8.76, 1.12], "Hf36": [8.15, 6.49, 5.23], "O37": [8.62, 4.5, 1.24], "O38": [10.31, 8.07, 1.81], "O39": [5.69, 1.02, 10.04], "O40": [9.71, 5.72, 4.04], "O41": [1.04, 7.5, 5.11], "O42": [0.27, 7.87, 10.0], "O43": [5.39, 6.49, 1.62], "O44": [5.27, 10.08, 0.28], "O45": [8.87, 8.16, 4.08], "O46": [1.31, 2.33, 4.65], "O47": [3.99, 2.97, 9.78], "O48": [5.94, 7.95, 7.63], "O49": [1.1, 9.3, 3.23], "O52": [0.2, 6.86, 7.83], "O53": [10.41, -0.08, 8.78], "O56": [8.9, 7.57, 9.46], "O57": [2.81, 8.74, 0.21], "O60": [0.18, 4.16, 8.98], "O61": [5.16, 3.28, 4.04], "O63": [1.9, 7.01, 2.27], "O64": [-0.05, 5.76, 0.7], "O66": [7.31, 9.34, 1.77], "O67": [4.45, 4.95, 5.56], "O68": [10.11, 1.78, 6.41], "O69": [8.42, 4.25, 6.06], "O71": [6.24, 7.16, 10.24], "O73": [5.46, 10.64, 7.35], "O74": [10.95, 4.62, 6.18], "O75": [8.04, 2.21, 8.64], "O79": [7.56, 10.12, 10.3], "O82": [8.21, -0.93, 8.17], "O83": [6.56, 5.8, 6.69], "O84": [2.62, 1.56, 2.18], "O85": [3.33, 4.24, 2.47], "O90": [4.28, 8.81, 2.25], "O91": [2.45, 3.8, 7.08], "O92": [8.91, 5.23, 8.49], "O93": [8.2, 1.52, 0.76], "O94": [10.26, 10.02, 0.19], "O95": [8.15, 10.39, 5.29], "O96": [11.25, 1.76, 1.92], "O97": [1.27, 9.36, 8.08], "O98": [1.6, 10.64, 1.23], "O100": [10.57, 9.73, 6.13], "O101": [1.7, 10.97, 5.57], "O102": [7.08, 2.01, 5.26], "O103": [10.48, 11.06, 3.75], "O104": [3.25, 0.82, -0.11], "O105": [8.14, 6.89, 1.35], "O106": [3.99, 8.77, 9.11], "O107": [11.15, 4.43, 2.28], "Se108": [2.79, 5.69, 10.27]}}, {"charge": "−1", "unpaired_electrons": 1, "carriers": "on or beside the defect", "lowest_of_the_charges_tried_at_fermi_levels": "above 5.23 eV", "formation_energy_in_r2scan_ev": 9.09, "correction_included_in_hse06_ev": -0.13, "bonds_of_the_added_Se": "Hf at 2.60, Hf at 2.66, Hf at 2.68, Hf at 3.12, Hf at 3.20 Å", "atoms_with_most_spin": [{"atom": "Hf16", "spin": 0.38, "from_the_added_atom_angstrom": 3.1, "bonds": "O at 2.10, O at 2.12, O at 2.14, O at 2.14, O at 2.16, O at 2.30, Se at 3.12 Å"}, {"atom": "Hf5", "spin": 0.16, "from_the_added_atom_angstrom": 2.6, "bonds": "O at 1.95, O at 2.00, O at 2.17, O at 2.21, O at 2.23, Se at 2.60, O at 2.66 Å"}], "other_minima": [{"uncorrected_energy_over_this_in_hse06_ev": -0.24, "unpaired_electrons": 1, "carriers": "some trapped elsewhere in the film"}], "unpaired_electrons_tried_in_either_method": [1], "starts": {"HSE06": 2, "r²SCAN": 12}, "largest_force_ev_per_angstrom": 0.051, "relaxed_positions_of_atoms_that_moved_over_0.15_angstrom": {"Hf2": [10.61, 6.1, 9.25], "Hf3": [10.74, 9.08, 4.35], "Hf4": [8.71, 0.5, 9.72], "Hf5": [2.3, 7.92, 9.02], "Hf6": [1.16, 0.49, 3.67], "Hf7": [6.07, 2.83, 9.08], "Hf8": [9.62, 3.59, 7.5], "Hf9": [2.09, 3.31, 9.0], "Hf10": [10.94, 3.93, 4.31], "Hf13": [7.29, 6.6, 8.48], "Hf16": [4.84, 8.09, 0.3], "Hf18": [9.77, 6.09, 2.06], "Hf20": [1.15, 1.41, 0.43], "Hf21": [9.58, 2.74, 1.5], "Hf22": [2.91, 8.33, 3.68], "Hf23": [10.24, 8.98, 8.01], "Hf25": [1.66, 5.12, 1.66], "Hf26": [8.89, 1.13, 4.91], "Hf28": [0.73, 0.15, 7.62], "Hf29": [7.02, 9.47, 6.83], "Hf30": [5.61, 1.32, 4.07], "Hf31": [8.7, 8.65, 0.4], "Hf32": [6.88, 5.48, 0.62], "Hf35": [0.81, 8.76, 1.12], "Hf36": [8.15, 6.49, 5.23], "O37": [8.62, 4.5, 1.23], "O38": [10.28, 8.05, 1.73], "O39": [5.72, 1.06, 10.05], "O40": [9.7, 5.72, 4.04], "O41": [1.04, 7.49, 5.14], "O42": [0.31, 7.85, 10.01], "O43": [5.35, 6.45, 1.54], "O45": [8.91, 8.19, 4.11], "O46": [1.31, 2.33, 4.67], "O47": [3.98, 2.96, 9.78], "O48": [5.94, 7.95, 7.64], "O49": [1.08, 9.28, 3.25], "O52": [0.17, 6.86, 7.82], "O53": [10.42, -0.08, 8.81], "O56": [8.95, 7.57, 9.45], "O57": [2.82, 8.8, 0.24], "O60": [0.14, 4.08, 8.96], "O61": [5.14, 3.3, 4.04], "O63": [1.87, 7.0, 2.25], "O64": [-0.11, 5.71, 0.7], "O66": [7.34, 9.37, 1.8], "O68": [10.09, 1.8, 6.41], "O69": [8.4, 4.28, 6.05], "O71": [6.36, 7.22, 10.25], "O73": [5.48, 10.67, 7.32], "O74": [10.94, 4.63, 6.18], "O75": [8.05, 2.23, 8.65], "O77": [7.31, 0.46, 3.2], "O79": [7.53, 10.12, 10.31], "O82": [8.23, -0.96, 8.2], "O83": [6.56, 5.81, 6.69], "O84": [2.63, 1.54, 2.2], "O85": [3.32, 4.25, 2.44], "O90": [4.27, 8.79, 2.24], "O91": [2.44, 3.78, 7.09], "O92": [8.92, 5.23, 8.51], "O93": [8.22, 1.51, 0.78], "O94": [10.23, 10.01, 0.15], "O95": [8.14, 10.41, 5.33], "O96": [11.24, 1.77, 1.94], "O97": [1.31, 9.35, 8.14], "O98": [1.56, 10.64, 1.26], "O100": [10.6, 9.75, 6.2], "O101": [1.7, 10.94, 5.57], "O102": [7.07, 2.04, 5.25], "O103": [10.48, 11.07, 3.78], "O105": [8.09, 6.89, 1.44], "O106": [4.04, 8.9, 9.08], "O107": [11.14, 4.42, 2.3], "Se108": [2.61, 5.63, 10.23]}}]}